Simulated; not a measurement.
{"material": "amorphous Ge₀.₉Dy₀.₁O₁.₉₅ on 4H-SiC", "family": "amorphous insulators on GaN and silicon carbide", "design": {"channel": "4H-SiC", "host": "Ge", "guest": "Dy", "share": 0.1, "nitrogen": 0}, "what": "one periodic stack of amorphous Ge₀.₉Dy₀.₁O₁.₉₅ and 4H-SiC(0001), with two interfaces", "formula": "Dy4C120Ge32H24O82Si120", "method": "Quenched from the melt with the learned potential PET-MAD, and partly relaxed in r²SCAN (our DFT code) with the channel's inner planes held. The barriers use this stack's line-up, HSE06 edges for the channel, and dielectric-dependent PBE0 edges for the vibrating glass. The channel is two mirrored halves, whose backs are capped with hydrogen and face each other across a gap.", "check_against_measurements": {"summary": "Barriers for holes were compared with 18 photoemission values from three groups, mostly of simple oxides on GaN. A change of insulator within one group's values was 0.63 eV off, against 1.03 eV for predicting no change, but among the metal oxides alone it was hardly better than predicting no change. Barriers for electrons failed the same check (1.6 eV off, no better than no change), and oxynitrides, the interface's own dipole and the other properties are unchecked.", "properties": {"barrier for holes": {"bar": "missed, with an error in a change of 0.63 eV, where 0.5 was allowed and predicting no change gives 1.03", "least_change_taken_as_resolved": "0.65 eV"}}, "failed": {"barrier for electrons": "an error in a change of 1.63 eV, against a bar of 0.50 and 1.60 for predicting no change"}}, "known_limit": "Against 12 measured cases on GaN and SiC, ten of this method's conduction edges were within about 0.8 eV, as often high as low. MgO's was about 3 eV too low, and that of an oxide of Al and Ti 1.5 eV too high. So a change in the barrier for electrons between insulators was no better than predicting none. Where our DFT code holds a lanthanide's 4f shell in the core, it uses pslibrary's PAW files with an added f projector. That projector was set by agreement with VASP, so a repeat in VASP isn't wholly independent.", "caveats": ["The learned potential treated Dy as Y. DFT has Dy with its 4f shell in the core, so the edges leave out any 4f levels.", "By our own rule, a cell is partly crystallised if its cations' strongest Bragg peak is over half a perfect crystal's. Glassy ones have 0.15 to 0.4 of it, and some lie between.", "The hybrid's gaps of these glasses can miss those of real films by about 2 eV either way. Silica's is 9.9 eV against a measured 8.9 (Afanas'ev and Stesmans, 2000), and MgO's barriers on GaN are 2.3 eV for holes and 0.1 for electrons, against a measured 1.2 and 2.8 (Supardan and colleagues, 2019)."], "quench_ps": 14.4, "partly_crystallised": false, "strongest_bragg_peak_of_the_cations": 0.207, "barriers_ev": {"electrons": 0.898, "holes": 2.188}, "r2scan_gap_at_one_k_point_ev": 0.051, "largest_force_left_ev_angstrom": 0.143, "structure_from_learned_potential": {"lattice_angstrom": [[9.228, 5.328, 0.0], [-9.228, 5.328, 0.0], [0.0, 0.0, 47.303]], "sites_fractional": [["Si", 0.9999, 0.5004, 0.5799], ["Si", 0.1656, 0.8352, 0.5785], ["Si", 0.9993, 0.0019, 0.5794], ["Si", 0.1677, 0.3356, 0.5787], ["Si", 0.3332, 0.6695, 0.5788], ["Si", 0.3308, 0.1687, 0.5787], ["Si", 0.497, 0.4993, 0.5799], ["Si", 0.6666, 0.8356, 0.5794], ["Si", 0.5003, 0.0035, 0.5794], ["Si", 0.6673, 0.3415, 0.5803], ["Si", 0.8336, 0.6705, 0.5798], ["Si", 0.8396, 0.1725, 0.5807], ["C", 0.1654, 0.6675, 0.5658], ["C", 0.3334, 0.0027, 0.5658], ["C", 0.1642, 0.1673, 0.5654], ["C", 0.3338, 0.5033, 0.5658], ["C", 0.5012, 0.8366, 0.566], ["C", 0.4991, 0.3349, 0.5657], ["C", 0.6647, 0.6666, 0.5665], ["C", 0.833, 0.0032, 0.5662], ["C", 0.6692, 0.1716, 0.5679], ["C", 0.8352, 0.5046, 0.5664], ["C", 1.0, 0.8356, 0.5658], ["C", 0.0018, 0.3363, 0.5657], ["Si", 0.166, 0.6663, 0.5262], ["Si", 0.3334, 0.0006, 0.5261], ["Si", 0.1658, 0.1664, 0.526], ["Si", 0.3335, 0.5007, 0.5262], ["Si", 0.5004, 0.8339, 0.5262], ["Si", 0.5001, 0.3337, 0.5262], ["Si", 0.666, 0.6662, 0.5265], ["Si", 0.8333, 0.0009, 0.5264], ["Si", 0.6672, 0.1676, 0.527], ["Si", 0.8337, 0.5011, 0.5265], ["Si", 0.9999, 0.8336, 0.5262], ["Si", 0.0002, 0.3337, 0.5262], ["C", 0.1667, 0.5, 0.5129], ["C", 0.3333, 0.8333, 0.5129], ["C", 0.1667, 1.0, 0.5129], ["C", 0.3333, 0.3333, 0.5129], ["C", 0.5, 0.6667, 0.5129], ["C", 0.5, 0.1667, 0.5129], ["C", 0.6667, 0.5, 0.5129], ["C", 0.8333, 0.8333, 0.5129], ["C", 0.6667, 1.0, 0.5129], ["C", 0.8333, 0.3333, 0.5129], ["C", 0.0, 0.6667, 0.5129], ["C", 0.0, 0.1667, 0.5129], ["Si", 0.1667, 0.5, 0.4729], ["Si", 0.3333, 0.8333, 0.4729], ["Si", 0.1667, 1.0, 0.4729], ["Si", 0.3333, 0.3333, 0.4729], ["Si", 0.5, 0.6667, 0.4729], ["Si", 0.5, 0.1667, 0.4729], ["Si", 0.6667, 0.5, 0.4729], ["Si", 0.8333, 0.8333, 0.4729], ["Si", 0.6667, 1.0, 0.4729], ["Si", 0.8333, 0.3333, 0.4729], ["Si", 0.0, 0.6667, 0.4729], ["Si", 0.0, 0.1667, 0.4729], ["C", 0.1667, 0.6667, 0.4595], ["C", 0.3333, 0.0, 0.4595], ["C", 0.1667, 0.1667, 0.4595], ["C", 0.3333, 0.5, 0.4595], ["C", 0.5, 0.8333, 0.4595], ["C", 0.5, 0.3333, 0.4595], ["C", 0.6667, 0.6667, 0.4595], ["C", 0.8333, 0.0, 0.4595], ["C", 0.6667, 0.1667, 0.4595], ["C", 0.8333, 0.5, 0.4595], ["C", 0.0, 0.8333, 0.4595], ["C", 0.0, 0.3333, 0.4595], ["Si", 0.1667, 0.6667, 0.4196], ["Si", 0.3333, 0.0, 0.4196], ["Si", 0.1667, 0.1667, 0.4196], ["Si", 0.3333, 0.5, 0.4196], ["Si", 0.5, 0.8333, 0.4196], ["Si", 0.5, 0.3333, 0.4196], ["Si", 0.6667, 0.6667, 0.4196], ["Si", 0.8333, 0.0, 0.4196], ["Si", 0.6667, 0.1667, 0.4196], ["Si", 0.8333, 0.5, 0.4196], ["Si", 0.0, 0.8333, 0.4196], ["Si", 0.0, 0.3333, 0.4196], ["C", 1.0, 0.5, 0.4065], ["C", 0.1667, 0.8333, 0.4065], ["C", 0.0, 0.0, 0.4065], ["C", 0.1667, 0.3333, 0.4065], ["C", 0.3333, 0.6667, 0.4065], ["C", 0.3333, 0.1667, 0.4065], ["C", 0.5, 0.5, 0.4065], ["C", 0.6667, 0.8333, 0.4065], ["C", 0.5, 1.0, 0.4065], ["C", 0.6667, 0.3333, 0.4065], ["C", 0.8333, 0.6667, 0.4065], ["C", 0.8333, 0.1667, 0.4065], ["Si", 1.0, 0.5, 0.3664], ["Si", 0.1667, 0.8333, 0.3664], ["Si", 0.0, 0.0, 0.3664], ["Si", 0.1667, 0.3333, 0.3664], ["Si", 0.3333, 0.6667, 0.3664], ["Si", 0.3333, 0.1667, 0.3664], ["Si", 0.5, 0.5, 0.3664], ["Si", 0.6667, 0.8333, 0.3664], ["Si", 0.5, 1.0, 0.3664], ["Si", 0.6667, 0.3333, 0.3664], ["Si", 0.8333, 0.6667, 0.3664], ["Si", 0.8333, 0.1667, 0.3664], ["C", 0.1667, 0.6667, 0.3531], ["C", 0.3333, 0.0, 0.3531], ["C", 0.1667, 0.1667, 0.3531], ["C", 0.3333, 0.5, 0.3531], ["C", 0.5, 0.8333, 0.3531], ["C", 0.5, 0.3333, 0.3531], ["C", 0.6667, 0.6667, 0.3531], ["C", 0.8333, 0.0, 0.3531], ["C", 0.6667, 0.1667, 0.3531], ["C", 0.8333, 0.5, 0.3531], ["C", 0.0, 0.8333, 0.3531], ["C", 0.0, 0.3333, 0.3531], ["H", 0.1667, 0.6667, 0.3305], ["H", 0.3333, 0.0, 0.3305], ["H", 0.1667, 0.1667, 0.3305], ["H", 0.3333, 0.5, 0.3305], ["H", 0.5, 0.8333, 0.3305], ["H", 0.5, 0.3333, 0.3305], ["H", 0.6667, 0.6667, 0.3305], ["H", 0.8333, 0.0, 0.3305], ["H", 0.6667, 0.1667, 0.3305], ["H", 0.8333, 0.5, 0.3305], ["H", 0.0, 0.8333, 0.3305], ["H", 0.0, 0.3333, 0.3305], ["Si", 0.0003, 0.5021, 0.0003], ["Si", 0.1661, 0.8342, 0.0018], ["Si", 0.997, 0.9998, 0.9996], ["Si", 0.1628, 0.3399, 0.9979], ["Si", 0.3367, 0.6679, 0.9987], ["Si", 0.3315, 0.1647, 0.9989], ["Si", 0.5024, 0.5014, 0.9992], ["Si", 0.6704, 0.8389, 0.9997], ["Si", 0.4948, 0.9982, 0.9998], ["Si", 0.6648, 0.3329, 0.9997], ["Si", 0.8378, 0.6727, 0.9985], ["Si", 0.8374, 0.1748, 0.9986], ["C", 0.1691, 0.6675, 0.0134], ["C", 0.3321, 0.0014, 0.0145], ["C", 0.1659, 0.1703, 0.0115], ["C", 0.3347, 0.501, 0.0126], ["C", 0.5013, 0.8347, 0.013], ["C", 0.4979, 0.3326, 0.013], ["C", 0.6694, 0.6696, 0.0127], ["C", 0.8341, 0.0057, 0.0135], ["C", 0.6653, 0.1659, 0.0126], ["C", 0.8324, 0.503, 0.0126], ["C", 0.9999, 0.8349, 0.0143], ["C", 0.9998, 0.3372, 0.0143], ["Si", 0.1674, 0.6664, 0.053], ["Si", 0.3333, 0.0006, 0.0535], ["Si", 0.1666, 0.1677, 0.0521], ["Si", 0.3333, 0.5, 0.0524], ["Si", 0.5003, 0.8335, 0.0527], ["Si", 0.4992, 0.3329, 0.0527], ["Si", 0.6674, 0.6671, 0.0526], ["Si", 0.8335, 0.0014, 0.0528], ["Si", 0.6666, 0.1663, 0.0525], ["Si", 0.8331, 0.5008, 0.0527], ["Si", 0.9995, 0.8334, 0.0533], ["Si", 0.0, 0.3337, 0.0532], ["C", 0.1667, 0.5, 0.0664], ["C", 0.3333, 0.8333, 0.0664], ["C", 0.1667, 1.0, 0.0664], ["C", 0.3333, 0.3333, 0.0664], ["C", 0.5, 0.6667, 0.0664], ["C", 0.5, 0.1667, 0.0664], ["C", 0.6667, 0.5, 0.0664], ["C", 0.8333, 0.8333, 0.0664], ["C", 0.6667, 1.0, 0.0664], ["C", 0.8333, 0.3333, 0.0664], ["C", 0.0, 0.6667, 0.0664], ["C", 0.0, 0.1667, 0.0664], ["Si", 0.1667, 0.5, 0.1065], ["Si", 0.3333, 0.8333, 0.1065], ["Si", 0.1667, 1.0, 0.1065], ["Si", 0.3333, 0.3333, 0.1065], ["Si", 0.5, 0.6667, 0.1065], ["Si", 0.5, 0.1667, 0.1065], ["Si", 0.6667, 0.5, 0.1065], ["Si", 0.8333, 0.8333, 0.1065], ["Si", 0.6667, 1.0, 0.1065], ["Si", 0.8333, 0.3333, 0.1065], ["Si", 0.0, 0.6667, 0.1065], ["Si", 0.0, 0.1667, 0.1065], ["C", 0.1667, 0.6667, 0.1198], ["C", 0.3333, 0.0, 0.1198], ["C", 0.1667, 0.1667, 0.1198], ["C", 0.3333, 0.5, 0.1198], ["C", 0.5, 0.8333, 0.1198], ["C", 0.5, 0.3333, 0.1198], ["C", 0.6667, 0.6667, 0.1198], ["C", 0.8333, 0.0, 0.1198], ["C", 0.6667, 0.1667, 0.1198], ["C", 0.8333, 0.5, 0.1198], ["C", 0.0, 0.8333, 0.1198], ["C", 0.0, 0.3333, 0.1198], ["Si", 0.1667, 0.6667, 0.1597], ["Si", 0.3333, 0.0, 0.1597], ["Si", 0.1667, 0.1667, 0.1597], ["Si", 0.3333, 0.5, 0.1597], ["Si", 0.5, 0.8333, 0.1597], ["Si", 0.5, 0.3333, 0.1597], ["Si", 0.6667, 0.6667, 0.1597], ["Si", 0.8333, 0.0, 0.1597], ["Si", 0.6667, 0.1667, 0.1597], ["Si", 0.8333, 0.5, 0.1597], ["Si", 0.0, 0.8333, 0.1597], ["Si", 0.0, 0.3333, 0.1597], ["C", 1.0, 0.5, 0.1729], ["C", 0.1667, 0.8333, 0.1729], ["C", 0.0, 0.0, 0.1729], ["C", 0.1667, 0.3333, 0.1729], ["C", 0.3333, 0.6667, 0.1729], ["C", 0.3333, 0.1667, 0.1729], ["C", 0.5, 0.5, 0.1729], ["C", 0.6667, 0.8333, 0.1729], ["C", 0.5, 1.0, 0.1729], ["C", 0.6667, 0.3333, 0.1729], ["C", 0.8333, 0.6667, 0.1729], ["C", 0.8333, 0.1667, 0.1729], ["Si", 1.0, 0.5, 0.2129], ["Si", 0.1667, 0.8333, 0.2129], ["Si", 0.0, 0.0, 0.2129], ["Si", 0.1667, 0.3333, 0.2129], ["Si", 0.3333, 0.6667, 0.2129], ["Si", 0.3333, 0.1667, 0.2129], ["Si", 0.5, 0.5, 0.2129], ["Si", 0.6667, 0.8333, 0.2129], ["Si", 0.5, 1.0, 0.2129], ["Si", 0.6667, 0.3333, 0.2129], ["Si", 0.8333, 0.6667, 0.2129], ["Si", 0.8333, 0.1667, 0.2129], ["C", 0.1667, 0.6667, 0.2262], ["C", 0.3333, 0.0, 0.2262], ["C", 0.1667, 0.1667, 0.2262], ["C", 0.3333, 0.5, 0.2262], ["C", 0.5, 0.8333, 0.2262], ["C", 0.5, 0.3333, 0.2262], ["C", 0.6667, 0.6667, 0.2262], ["C", 0.8333, 0.0, 0.2262], ["C", 0.6667, 0.1667, 0.2262], ["C", 0.8333, 0.5, 0.2262], ["C", 0.0, 0.8333, 0.2262], ["C", 0.0, 0.3333, 0.2262], ["H", 0.1667, 0.6667, 0.2489], ["H", 0.3333, 0.0, 0.2489], ["H", 0.1667, 0.1667, 0.2489], ["H", 0.3333, 0.5, 0.2489], ["H", 0.5, 0.8333, 0.2489], ["H", 0.5, 0.3333, 0.2489], ["H", 0.6667, 0.6667, 0.2489], ["H", 0.8333, 0.0, 0.2489], ["H", 0.6667, 0.1667, 0.2489], ["H", 0.8333, 0.5, 0.2489], ["H", 0.0, 0.8333, 0.2489], ["H", 0.0, 0.3333, 0.2489], ["Ge", 0.5551, 0.5351, 0.9295], ["Ge", 0.7203, 0.8237, 0.6948], ["O", 0.6829, 0.8447, 0.9655], ["Ge", 0.388, 0.7385, 0.685], ["O", 0.9497, 0.6593, 0.7098], ["O", 0.8516, 0.3817, 0.9218], ["O", 0.8346, 0.6885, 0.6143], ["O", 0.2591, 0.8536, 0.8464], ["O", 0.2176, 0.0377, 0.676], ["O", 0.8457, 0.5306, 0.8336], ["O", 0.3341, 0.6857, 0.6133], ["O", 0.7265, 0.0319, 0.9128], ["O", 0.187, 0.0905, 0.8517], ["O", 0.0664, 0.2102, 0.7027], ["O", 0.4529, 0.7479, 0.8488], ["O", 0.678, 0.8367, 0.614], ["Ge", 0.3335, 0.6391, 0.9283], ["O", 0.3156, 0.8268, 0.6634], ["O", 0.0862, 0.7418, 0.7626], ["O", 0.7002, 0.7031, 0.9217], ["Dy", 0.181, 0.8756, 0.7039], ["O", 0.9926, 0.2165, 0.7552], ["O", 0.0238, 0.2612, 0.9156], ["Ge", 0.726, 0.3493, 0.8238], ["Ge", 0.6691, 0.3112, 0.93], ["O", 0.7433, 0.0209, 0.7735], ["O", 0.5323, 0.1297, 0.9209], ["O", 0.1681, 0.4629, 0.7892], ["O", 0.906, 0.8674, 0.7755], ["O", 0.4003, 0.5302, 0.9154], ["Ge", 0.1549, 0.9288, 0.8359], ["O", 0.0608, 0.3962, 0.6653], ["Ge", 0.9845, 0.3489, 0.777], ["O", 0.3186, 0.1756, 0.6128], ["O", 0.158, 0.005, 0.7404], ["Ge", 0.9372, 0.3407, 0.6382], ["O", 0.2355, 0.9049, 0.9173], ["O", 0.9232, 0.666, 0.8888], ["O", 0.8358, 0.8582, 0.6654], ["O", 0.767, 0.1733, 0.713], ["O", 0.4513, 0.0783, 0.7021], ["Ge", 0.3788, 0.1905, 0.6853], ["O", 0.4438, 0.8144, 0.7671], ["O", 0.9251, 0.9437, 0.915], ["O", 0.1487, 0.3614, 0.9646], ["O", 0.328, 0.1438, 0.9644], ["Ge", 0.6774, 0.3789, 0.6511], ["O", 0.8531, 0.2034, 0.9649], ["Dy", 0.228, 0.2476, 0.7423], ["O", 0.7814, 0.2985, 0.6574], ["Ge", 0.0678, 0.1554, 0.8442], ["O", 0.8545, 0.6933, 0.9636], ["O", 0.9857, 0.9883, 0.6139], ["O", 0.6752, 0.3707, 0.6136], ["O", 0.9786, 0.9807, 0.9661], ["Ge", 0.4441, 0.9065, 0.8428], ["O", 0.3525, 0.6748, 0.9649], ["O", 0.3935, 0.2967, 0.7137], ["Ge", 0.5531, 0.9897, 0.9046], ["Ge", 0.5717, 0.6934, 0.8354], ["Ge", 0.9052, 0.0885, 0.904], ["O", 0.9988, 0.5063, 0.9661], ["O", 0.9842, 0.1095, 0.8103], ["Ge", 0.9361, 0.596, 0.7458], ["O", 0.8652, 0.1869, 0.6149], ["O", 0.1791, 0.3367, 0.613], ["O", 0.5683, 0.1311, 0.7573], ["O", 0.5904, 0.4057, 0.9144], ["O", 0.3437, 0.572, 0.6719], ["O", 0.5202, 0.0097, 0.8122], ["O", 0.484, 0.9906, 0.614], ["O", 0.9969, 0.4896, 0.6143], ["O", 0.4894, 0.2765, 0.6556], ["O", 0.1872, 0.3432, 0.8407], ["Ge", 0.2826, 0.4066, 0.809], ["O", 0.5758, 0.8527, 0.687], ["Ge", 0.835, 0.9584, 0.795], ["O", 0.1476, 0.5563, 0.9217], ["O", 0.9233, 0.1008, 0.8668], ["Ge", 0.9964, 0.3584, 0.9433], ["Ge", 0.8488, 0.6629, 0.857], ["O", 0.2941, 0.2941, 0.7851], ["Ge", 0.328, 0.8365, 0.6273], ["O", 0.966, 0.821, 0.837], ["Dy", 0.2652, 0.6282, 0.752], ["Ge", 0.0851, 0.9068, 0.7714], ["Ge", 0.903, 0.1386, 0.7214], ["Ge", 0.8246, 0.8409, 0.9453], ["O", 0.6569, 0.6526, 0.7091], ["O", 0.5443, 0.0299, 0.869], ["O", 0.6985, 0.8463, 0.8175], ["Ge", 0.8317, 0.8396, 0.6294], ["O", 0.2488, 0.4594, 0.7227], ["O", 0.2742, 0.3067, 0.6651], ["O", 0.4784, 0.4828, 0.6145], ["O", 0.175, 0.8355, 0.6132], ["O", 0.8472, 0.3191, 0.7993], ["O", 0.8341, 0.9513, 0.7198], ["Dy", 0.0356, 0.6851, 0.9273], ["Ge", 0.2001, 0.3981, 0.6863], ["O", 0.4663, 0.9827, 0.9659], ["O", 0.6675, 0.3525, 0.7055], ["Ge", 0.7411, 0.5451, 0.7062], ["O", 0.6548, 0.3306, 0.9661], ["O", 0.1999, 0.9748, 0.7998], ["Ge", 0.3202, 0.9896, 0.9478], ["O", 0.0028, 0.4746, 0.7493], ["O", 0.1686, 0.8364, 0.9676], ["O", 0.4576, 0.5544, 0.812], ["O", 0.7465, 0.5472, 0.6674], ["O", 0.5094, 0.4978, 0.9654], ["Ge", 0.564, 0.9875, 0.7775], ["O", 0.7547, 0.5336, 0.7472], ["Ge", 0.3272, 0.328, 0.63], ["O", 0.2884, 0.7466, 0.7137], ["O", 0.433, 0.8084, 0.9114], ["O", 0.67, 0.64, 0.8568], ["Ge", 0.6116, 0.1834, 0.7217]]}, "structure_after_r2scan": {"lattice_angstrom": [[9.228, 5.328, 0.0], [-9.228, 5.328, 0.0], [0.0, 0.0, 47.303]], "sites_fractional": [["Si", 0.0007, 0.4978, 0.5801], ["Si", 0.1665, 0.8328, 0.5792], ["Si", 0.9986, 0.9985, 0.5798], ["Si", 0.1663, 0.3332, 0.5783], ["Si", 0.3335, 0.6666, 0.5788], ["Si", 0.3315, 0.1666, 0.5787], ["Si", 0.4973, 0.4969, 0.58], ["Si", 0.6665, 0.833, 0.5795], ["Si", 0.5002, 0.0004, 0.5797], ["Si", 0.6674, 0.3375, 0.5805], ["Si", 0.8335, 0.6667, 0.5798], ["Si", 0.8395, 0.1691, 0.5804], ["C", 0.1653, 0.6651, 0.566], ["C", 0.3333, 0.0003, 0.5661], ["C", 0.1636, 0.1646, 0.5656], ["C", 0.3334, 0.5004, 0.5658], ["C", 0.501, 0.8338, 0.566], ["C", 0.4997, 0.3325, 0.5658], ["C", 0.6645, 0.6641, 0.5666], ["C", 0.8326, 0.9999, 0.5662], ["C", 0.6686, 0.1682, 0.568], ["C", 0.835, 0.5011, 0.5667], ["C", 0.0003, 0.8328, 0.5662], ["C", 0.0009, 0.3336, 0.5655], ["Si", 0.1661, 0.6662, 0.5263], ["Si", 0.3335, 0.0004, 0.5263], ["Si", 0.1657, 0.166, 0.5261], ["Si", 0.3338, 0.5006, 0.5262], ["Si", 0.5008, 0.8337, 0.5263], ["Si", 0.5004, 0.3336, 0.5263], ["Si", 0.666, 0.6659, 0.5266], ["Si", 0.8335, 0.0005, 0.5265], ["Si", 0.6672, 0.1671, 0.5271], ["Si", 0.8341, 0.5008, 0.5266], ["Si", 0.0005, 0.8334, 0.5264], ["Si", 0.0004, 0.3336, 0.5261], ["C", 0.1667, 0.5, 0.5129], ["C", 0.3333, 0.8333, 0.5129], ["C", 0.1667, 1.0, 0.5129], ["C", 0.3333, 0.3333, 0.5129], ["C", 0.5, 0.6667, 0.5129], ["C", 0.5, 0.1667, 0.5129], ["C", 0.6667, 0.5, 0.5129], ["C", 0.8333, 0.8333, 0.5129], ["C", 0.6667, 1.0, 0.5129], ["C", 0.8333, 0.3333, 0.5129], ["C", 0.0, 0.6667, 0.5129], ["C", 0.0, 0.1667, 0.5129], ["Si", 0.1667, 0.5, 0.4729], ["Si", 0.3333, 0.8333, 0.4729], ["Si", 0.1667, 1.0, 0.4729], ["Si", 0.3333, 0.3333, 0.4729], ["Si", 0.5, 0.6667, 0.4729], ["Si", 0.5, 0.1667, 0.4729], ["Si", 0.6667, 0.5, 0.4729], ["Si", 0.8333, 0.8333, 0.4729], ["Si", 0.6667, 1.0, 0.4729], ["Si", 0.8333, 0.3333, 0.4729], ["Si", 0.0, 0.6667, 0.4729], ["Si", 0.0, 0.1667, 0.4729], ["C", 0.1667, 0.6667, 0.4595], ["C", 0.3333, 0.0, 0.4595], ["C", 0.1667, 0.1667, 0.4595], ["C", 0.3333, 0.5, 0.4595], ["C", 0.5, 0.8333, 0.4595], ["C", 0.5, 0.3333, 0.4595], ["C", 0.6667, 0.6667, 0.4595], ["C", 0.8333, 0.0, 0.4595], ["C", 0.6667, 0.1667, 0.4595], ["C", 0.8333, 0.5, 0.4595], ["C", 0.0, 0.8333, 0.4595], ["C", 0.0, 0.3333, 0.4595], ["Si", 0.1667, 0.6667, 0.4196], ["Si", 0.3333, 0.0, 0.4196], ["Si", 0.1667, 0.1667, 0.4196], ["Si", 0.3333, 0.5, 0.4196], ["Si", 0.5, 0.8333, 0.4196], ["Si", 0.5, 0.3333, 0.4196], ["Si", 0.6667, 0.6667, 0.4196], ["Si", 0.8333, 0.0, 0.4196], ["Si", 0.6667, 0.1667, 0.4196], ["Si", 0.8333, 0.5, 0.4196], ["Si", 0.0, 0.8333, 0.4196], ["Si", 0.0, 0.3333, 0.4196], ["C", 1.0, 0.5, 0.4065], ["C", 0.1667, 0.8333, 0.4065], ["C", 0.0, 0.0, 0.4065], ["C", 0.1667, 0.3333, 0.4065], ["C", 0.3333, 0.6667, 0.4065], ["C", 0.3333, 0.1667, 0.4065], ["C", 0.5, 0.5, 0.4065], ["C", 0.6667, 0.8333, 0.4065], ["C", 0.5, 1.0, 0.4065], ["C", 0.6667, 0.3333, 0.4065], ["C", 0.8333, 0.6667, 0.4065], ["C", 0.8333, 0.1667, 0.4065], ["Si", 1.0, 0.5, 0.3664], ["Si", 0.1667, 0.8333, 0.3664], ["Si", 0.0, 0.0, 0.3664], ["Si", 0.1667, 0.3333, 0.3664], ["Si", 0.3333, 0.6667, 0.3664], ["Si", 0.3333, 0.1667, 0.3664], ["Si", 0.5, 0.5, 0.3664], ["Si", 0.6667, 0.8333, 0.3664], ["Si", 0.5, 1.0, 0.3664], ["Si", 0.6667, 0.3333, 0.3664], ["Si", 0.8333, 0.6667, 0.3664], ["Si", 0.8333, 0.1667, 0.3664], ["C", 0.1667, 0.6667, 0.3531], ["C", 0.3333, 0.0, 0.3531], ["C", 0.1667, 0.1667, 0.3531], ["C", 0.3333, 0.5, 0.3531], ["C", 0.5, 0.8333, 0.3531], ["C", 0.5, 0.3333, 0.3531], ["C", 0.6667, 0.6667, 0.3531], ["C", 0.8333, 0.0, 0.3531], ["C", 0.6667, 0.1667, 0.3531], ["C", 0.8333, 0.5, 0.3531], ["C", 0.0, 0.8333, 0.3531], ["C", 0.0, 0.3333, 0.3531], ["H", 0.1667, 0.6667, 0.3305], ["H", 0.3333, 0.0, 0.3305], ["H", 0.1667, 0.1667, 0.3305], ["H", 0.3333, 0.5, 0.3305], ["H", 0.5, 0.8333, 0.3305], ["H", 0.5, 0.3333, 0.3305], ["H", 0.6667, 0.6667, 0.3305], ["H", 0.8333, 0.0, 0.3305], ["H", 0.6667, 0.1667, 0.3305], ["H", 0.8333, 0.5, 0.3305], ["H", 0.0, 0.8333, 0.3305], ["H", 0.0, 0.3333, 0.3305], ["Si", 0.0012, 0.5012, 0.9999], ["Si", 0.1665, 0.8332, 0.0017], ["Si", 0.9974, 0.9988, 0.9995], ["Si", 0.1641, 0.3388, 0.9978], ["Si", 0.337, 0.6665, 0.9985], ["Si", 0.3324, 0.1632, 0.9984], ["Si", 0.5035, 0.5004, 0.999], ["Si", 0.6705, 0.8372, 0.9993], ["Si", 0.4955, 0.9968, 0.9996], ["Si", 0.666, 0.3318, 0.9992], ["Si", 0.8383, 0.6713, 0.9984], ["Si", 0.8384, 0.1735, 0.9984], ["C", 0.1683, 0.6653, 0.0133], ["C", 0.3317, 0.9995, 0.0145], ["C", 0.1655, 0.168, 0.0114], ["C", 0.3342, 0.4986, 0.0125], ["C", 0.5006, 0.8322, 0.0129], ["C", 0.4976, 0.3301, 0.0128], ["C", 0.6686, 0.667, 0.0127], ["C", 0.8326, 0.0033, 0.0136], ["C", 0.6645, 0.1636, 0.0126], ["C", 0.8317, 0.5004, 0.0125], ["C", 0.9994, 0.8328, 0.0143], ["C", 0.999, 0.3351, 0.0143], ["Si", 0.1676, 0.6665, 0.053], ["Si", 0.3337, 0.0008, 0.0534], ["Si", 0.1671, 0.1677, 0.0521], ["Si", 0.3338, 0.5001, 0.0524], ["Si", 0.5007, 0.8336, 0.0527], ["Si", 0.4996, 0.3329, 0.0527], ["Si", 0.6677, 0.6673, 0.0526], ["Si", 0.8338, 0.0015, 0.0529], ["Si", 0.667, 0.1663, 0.0526], ["Si", 0.8334, 0.5008, 0.0526], ["Si", 0.9999, 0.8336, 0.0533], ["Si", 0.0005, 0.3339, 0.0532], ["C", 0.1667, 0.5, 0.0664], ["C", 0.3333, 0.8333, 0.0664], ["C", 0.1667, 1.0, 0.0664], ["C", 0.3333, 0.3333, 0.0664], ["C", 0.5, 0.6667, 0.0664], ["C", 0.5, 0.1667, 0.0664], ["C", 0.6667, 0.5, 0.0664], ["C", 0.8333, 0.8333, 0.0664], ["C", 0.6667, 1.0, 0.0664], ["C", 0.8333, 0.3333, 0.0664], ["C", 0.0, 0.6667, 0.0664], ["C", 0.0, 0.1667, 0.0664], ["Si", 0.1667, 0.5, 0.1065], ["Si", 0.3333, 0.8333, 0.1065], ["Si", 0.1667, 1.0, 0.1065], ["Si", 0.3333, 0.3333, 0.1065], ["Si", 0.5, 0.6667, 0.1065], ["Si", 0.5, 0.1667, 0.1065], ["Si", 0.6667, 0.5, 0.1065], ["Si", 0.8333, 0.8333, 0.1065], ["Si", 0.6667, 1.0, 0.1065], ["Si", 0.8333, 0.3333, 0.1065], ["Si", 0.0, 0.6667, 0.1065], ["Si", 0.0, 0.1667, 0.1065], ["C", 0.1667, 0.6667, 0.1198], ["C", 0.3333, 0.0, 0.1198], ["C", 0.1667, 0.1667, 0.1198], ["C", 0.3333, 0.5, 0.1198], ["C", 0.5, 0.8333, 0.1198], ["C", 0.5, 0.3333, 0.1198], ["C", 0.6667, 0.6667, 0.1198], ["C", 0.8333, 0.0, 0.1198], ["C", 0.6667, 0.1667, 0.1198], ["C", 0.8333, 0.5, 0.1198], ["C", 0.0, 0.8333, 0.1198], ["C", 0.0, 0.3333, 0.1198], ["Si", 0.1667, 0.6667, 0.1597], ["Si", 0.3333, 0.0, 0.1597], ["Si", 0.1667, 0.1667, 0.1597], ["Si", 0.3333, 0.5, 0.1597], ["Si", 0.5, 0.8333, 0.1597], ["Si", 0.5, 0.3333, 0.1597], ["Si", 0.6667, 0.6667, 0.1597], ["Si", 0.8333, 0.0, 0.1597], ["Si", 0.6667, 0.1667, 0.1597], ["Si", 0.8333, 0.5, 0.1597], ["Si", 0.0, 0.8333, 0.1597], ["Si", 0.0, 0.3333, 0.1597], ["C", 1.0, 0.5, 0.1729], ["C", 0.1667, 0.8333, 0.1729], ["C", 0.0, 0.0, 0.1729], ["C", 0.1667, 0.3333, 0.1729], ["C", 0.3333, 0.6667, 0.1729], ["C", 0.3333, 0.1667, 0.1729], ["C", 0.5, 0.5, 0.1729], ["C", 0.6667, 0.8333, 0.1729], ["C", 0.5, 1.0, 0.1729], ["C", 0.6667, 0.3333, 0.1729], ["C", 0.8333, 0.6667, 0.1729], ["C", 0.8333, 0.1667, 0.1729], ["Si", 1.0, 0.5, 0.2129], ["Si", 0.1667, 0.8333, 0.2129], ["Si", 0.0, 0.0, 0.2129], ["Si", 0.1667, 0.3333, 0.2129], ["Si", 0.3333, 0.6667, 0.2129], ["Si", 0.3333, 0.1667, 0.2129], ["Si", 0.5, 0.5, 0.2129], ["Si", 0.6667, 0.8333, 0.2129], ["Si", 0.5, 1.0, 0.2129], ["Si", 0.6667, 0.3333, 0.2129], ["Si", 0.8333, 0.6667, 0.2129], ["Si", 0.8333, 0.1667, 0.2129], ["C", 0.1667, 0.6667, 0.2262], ["C", 0.3333, 0.0, 0.2262], ["C", 0.1667, 0.1667, 0.2262], ["C", 0.3333, 0.5, 0.2262], ["C", 0.5, 0.8333, 0.2262], ["C", 0.5, 0.3333, 0.2262], ["C", 0.6667, 0.6667, 0.2262], ["C", 0.8333, 0.0, 0.2262], ["C", 0.6667, 0.1667, 0.2262], ["C", 0.8333, 0.5, 0.2262], ["C", 0.0, 0.8333, 0.2262], ["C", 0.0, 0.3333, 0.2262], ["H", 0.1667, 0.6667, 0.2489], ["H", 0.3333, 0.0, 0.2489], ["H", 0.1667, 0.1667, 0.2489], ["H", 0.3333, 0.5, 0.2489], ["H", 0.5, 0.8333, 0.2489], ["H", 0.5, 0.3333, 0.2489], ["H", 0.6667, 0.6667, 0.2489], ["H", 0.8333, 0.0, 0.2489], ["H", 0.6667, 0.1667, 0.2489], ["H", 0.8333, 0.5, 0.2489], ["H", 0.0, 0.8333, 0.2489], ["H", 0.0, 0.3333, 0.2489], ["Ge", 0.554, 0.5262, 0.9292], ["Ge", 0.7201, 0.7922, 0.6958], ["O", 0.6819, 0.84, 0.9653], ["Ge", 0.3906, 0.7173, 0.685], ["O", 0.9412, 0.619, 0.7103], ["O", 0.8511, 0.3717, 0.9215], ["O", 0.8331, 0.6806, 0.6143], ["O", 0.2657, 0.8089, 0.8455], ["O", 0.2194, 0.0083, 0.6782], ["O", 0.822, 0.4444, 0.8415], ["O", 0.3351, 0.6795, 0.6133], ["O", 0.7295, 0.0194, 0.9123], ["O", 0.1579, 0.0163, 0.854], ["O", 0.0737, 0.1855, 0.7014], ["O", 0.4751, 0.724, 0.8514], ["O", 0.6771, 0.8318, 0.6142], ["Ge", 0.3318, 0.6287, 0.9282], ["O", 0.3214, 0.8101, 0.6639], ["O", 0.0903, 0.7046, 0.7615], ["O", 0.6972, 0.695, 0.9215], ["Dy", 0.1699, 0.8352, 0.7042], ["O", 0.9962, 0.1786, 0.7545], ["O", 0.023, 0.2497, 0.9157], ["Ge", 0.7108, 0.3034, 0.8176], ["Ge", 0.6689, 0.3013, 0.9294], ["O", 0.7446, 0.9723, 0.7728], ["O", 0.5345, 0.1195, 0.92], ["O", 0.169, 0.4204, 0.789], ["O", 0.9121, 0.8253, 0.7746], ["O", 0.3963, 0.5172, 0.9158], ["Ge", 0.1482, 0.8699, 0.8353], ["O", 0.0674, 0.3787, 0.6655], ["Ge", 0.9862, 0.3072, 0.7768], ["O", 0.3199, 0.1748, 0.6129], ["O", 0.1669, 0.9727, 0.7407], ["Ge", 0.9487, 0.3341, 0.6376], ["O", 0.235, 0.8977, 0.9171], ["O", 0.9231, 0.6455, 0.8891], ["O", 0.8297, 0.8309, 0.6654], ["O", 0.769, 0.1309, 0.7117], ["O", 0.4561, 0.0399, 0.7045], ["Ge", 0.3901, 0.1501, 0.686], ["O", 0.4416, 0.7768, 0.7674], ["O", 0.9278, 0.9331, 0.915], ["O", 0.1472, 0.357, 0.9645], ["O", 0.3282, 0.1394, 0.9641], ["Ge", 0.6742, 0.3506, 0.6511], ["O", 0.8527, 0.1985, 0.9648], ["Dy", 0.2375, 0.2164, 0.7401], ["O", 0.7979, 0.295, 0.6578], ["Ge", 0.0691, 0.1098, 0.8435], ["O", 0.854, 0.6895, 0.9636], ["O", 0.9834, 0.9818, 0.6144], ["O", 0.674, 0.3614, 0.6139], ["O", 0.9747, 0.9764, 0.9662], ["Ge", 0.4535, 0.8729, 0.8431], ["O", 0.3492, 0.6689, 0.9647], ["O", 0.4084, 0.2698, 0.7123], ["Ge", 0.5561, 0.9783, 0.9042], ["Ge", 0.5772, 0.6554, 0.8354], ["Ge", 0.9091, 0.0777, 0.9031], ["O", 0.9973, 0.5009, 0.9657], ["O", 0.9886, 0.0636, 0.8096], ["Ge", 0.9326, 0.5573, 0.7461], ["O", 0.8674, 0.1805, 0.6145], ["O", 0.1735, 0.3333, 0.613], ["O", 0.5837, 0.0981, 0.7584], ["O", 0.5886, 0.3955, 0.9147], ["O", 0.3488, 0.5526, 0.6716], ["O", 0.5354, 0.9751, 0.8126], ["O", 0.4849, 0.9847, 0.6143], ["O", 0.0014, 0.4848, 0.6146], ["O", 0.4957, 0.2166, 0.6558], ["O", 0.2041, 0.2923, 0.8395], ["Ge", 0.2891, 0.3669, 0.8074], ["O", 0.5773, 0.8268, 0.69], ["Ge", 0.8389, 0.9136, 0.794], ["O", 0.1458, 0.546, 0.9216], ["O", 0.9319, 0.0861, 0.8661], ["Ge", 0.9953, 0.3509, 0.9425], ["Ge", 0.8428, 0.6048, 0.8568], ["O", 0.3085, 0.2632, 0.7826], ["Ge", 0.3308, 0.8301, 0.6277], ["O", 0.9651, 0.7379, 0.8323], ["Dy", 0.2608, 0.593, 0.7519], ["Ge", 0.0931, 0.8709, 0.7711], ["Ge", 0.911, 0.1061, 0.7202], ["Ge", 0.8225, 0.8336, 0.945], ["O", 0.6589, 0.6257, 0.712], ["O", 0.5426, 0.008, 0.8683], ["O", 0.7141, 0.8067, 0.8188], ["Ge", 0.8291, 0.8307, 0.6292], ["O", 0.2552, 0.4307, 0.7223], ["O", 0.2852, 0.2917, 0.6643], ["O", 0.4762, 0.4782, 0.6146], ["O", 0.178, 0.8309, 0.6139], ["O", 0.8532, 0.2745, 0.8004], ["O", 0.8467, 0.9197, 0.7194], ["Dy", 0.0367, 0.6779, 0.9273], ["Ge", 0.2066, 0.3763, 0.6857], ["O", 0.4656, 0.9786, 0.9659], ["O", 0.6826, 0.3203, 0.7087], ["Ge", 0.7307, 0.507, 0.7081], ["O", 0.6552, 0.3237, 0.9657], ["O", 0.2033, 0.9346, 0.8004], ["Ge", 0.3206, 0.9848, 0.9474], ["O", 0.9994, 0.4357, 0.7502], ["O", 0.1685, 0.8343, 0.9675], ["O", 0.455, 0.5264, 0.8115], ["O", 0.7181, 0.5081, 0.6697], ["O", 0.5091, 0.4926, 0.9653], ["Ge", 0.5693, 0.9476, 0.7774], ["O", 0.7534, 0.5023, 0.7497], ["Ge", 0.321, 0.3246, 0.629], ["O", 0.2834, 0.713, 0.7136], ["O", 0.4322, 0.7994, 0.9122], ["O", 0.6669, 0.5887, 0.8559], ["Ge", 0.6201, 0.1472, 0.7225]]}, "definitions": "The barrier for holes is the channel's valence edge less the insulator's, and that for electrons is the insulator's conduction edge less the channel's. By our own rule, the glass's valence edge passes over one filled level for every 20 anions, which in oxides usually puts it 0.2 to 0.7 eV under the highest, and with nitrogen can put it further. Its conduction edge passes over up to as many empty levels that are spread over fewer than ten atoms.", "run_times": ["r²SCAN and HSE06 on the channel's crystal in our DFT code (8 atoms): 8 s on 16 vCPUs (Intel Xeon).", "melt, quench and vibrations of the glass with PET-MAD, 6 runs (112 atoms): 1,043 to 1,981 s each on 4 vCPUs (AMD EPYC, Intel Xeon).", "r²SCAN relaxation of the glass in our DFT code, 6 runs (112 atoms): 235 to 755 s each on 16 vCPUs (Intel Xeon).", "levels of the glass in our DFT code, once with HSE06 and twice with dielectric-dependent PBE0, 6 runs (112 atoms): 383 to 974 s each on 16 vCPUs (AMD EPYC, Intel Xeon).", "melt and quench of the insulator on the channel with PET-MAD, 10 runs (286 atoms): 770 to 3,437 s each on 16 vCPUs (AMD EPYC, Intel Xeon).", "r²SCAN relaxation of the stack in our DFT code, 10 runs (382 atoms): 250 to 632 s each on 16 vCPUs (AMD EPYC, Intel Xeon)."]}